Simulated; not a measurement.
{"formula": "Co2FeSnO6", "space_group": "R3", "property": "lattice thermal conductivity", "of": {"temperature_K": 600}, "method": {"name": "the phonons' Boltzmann equation with three-phonon, four-phonon and isotope scattering but none by spins, and wave-like tunnelling between branches, on forces from r²SCAN+U", "program": "The DFT code, phono3py 4.13 and FourPhonon 1.3, with our own scripts for the force constants", "known_error": "In our test of r²SCAN near 300 K on 44 crystals that are bonded in three dimensions, it lay typically 13% above single crystals' measured values and 50% above polycrystals', and one in ten was off by a factor of 2. None of those was a metal or a magnet, or held hydrogen."}, "notes": ["The crystal is taken as perfectly ordered, and any mixing of its elements on one kind of site, as in a solid solution, would usually lower the conductivity, and greatly if their masses differ widely.", "The conductivity is a mean over directions, for the perfect lattice as it is at 0 K, whether or not that survives to this temperature.", "The force constants were fitted to the forces in 142 randomly displaced supercells, with Born charges found by perturbation theory with PBEsol+U, on the crystal as relaxed in that, with a U of 3.32 eV on Co and 3.5 eV on Fe.", "The forces are those of the ferrimagnetic state that was calculated, at 0 K. Heat that the spins carry is left out, and so is their scattering of phonons. That scattering would lower the lattice's part, above all where the spins are disordered. In our test at 300 K, MnF₂, MnO and MnTe, and NiO and Fe₂O₃ with a U, came out at 0.7 to 1.4 times their measured conductivities, but Cr₂O₃ at 3.4 times.", "The strongest bonds set the cubic forces' share, which says little of a loosely held atom.", "The carriers' medians are weighted by the heat that each mode carries, and that of the free path needn't be the product of the other two. These medians follow whichever modes still carry the heat, so more scattering can raise them.", "Branches are counted from the lowest at each wavevector.", "The phonons' mesh has 1,089 wavevectors, and a listed mode's share of the heat is that of all its equivalent wavevectors together. The modes nearest Γ also stand for the longer waves that the mesh misses, so their shares, and those of the lowest frequencies, depend on the mesh.", "Tunnelling between branches is in the conductivity, and is left out of the shares of the heat and of the medians.", "An element's sites are numbered in the order in which the structure lists them.", "The heat capacity and the diffusivity too are the vibrations' alone.", "Wavevectors q are in the reciprocal axes of the conventional cell.", "The values leave out spin–orbit coupling.", "The remaining notes are on the crystal's structure and ground state.", "In our tests on oxides, the gap in r²SCAN with a U missed measured ones by 0.5 eV on average, and was about as often too wide as too narrow.", "r²SCAN+U can choose the wrong magnetic order, or give one to a crystal that really has none."], "structure": {"cell": {"a": 5.094, "c": 13.772}, "sites": [["Co", "3a", 0, 0, 0], ["Co", "3a", 0, 0, 0.4843], ["Fe", "3a", 0, 0, 0.6951], ["Sn", "3a", 0, 0, 0.2019], ["O", "9b", 0.0125, 0.3677, 0.2622], ["O", "9b", 0.0435, 0.6731, 0.7565]], "relaxed_in": "r²SCAN+U (U = 2.3 eV on Co and 2.5 eV on Fe)", "starting_structure": "a calculated one from the Alexandria database"}, "values": {"conductivity_W_per_m_K": 6.4, "conductivity_by_axis_W_per_m_K": {"a": 6.2, "b": 6.2, "c": 6.8}, "isotopically_pure_conductivity_W_per_m_K": 6.4, "conductivity_in_100_nm_grains_W_per_m_K": 4.3, "conductivity_by_axis_within_one_100_nm_grain_W_per_m_K": {"a": 4.2, "b": 4.2, "c": 4.6}, "frequency_below_which_heat_is_carried_in_100_nm_grains_cm-1": {"50%": 96, "90%": 215}, "percent_of_heat_by_the_lowest_three_branches_in_100_nm_grains": 81, "lattice_thermal_diffusivity_mm2_per_s": 1.7, "isochoric_heat_capacity_MJ_per_m3_K": 3.71, "heat_carriers": {"median_free_path_nm": 35, "median_speed_km_per_s": 3.7, "median_lifetime_ps": 8.7, "percent_of_heat_capacity_that_carries_half_the_heat": 0.48}, "frequency_below_which_heat_is_carried_cm-1": {"50%": 74, "90%": 178}, "percent_of_heat_by_frequency_cm-1": {"0 to 50": 29, "50 to 75": 23, "75 to 100": 16, "100 to 125": 15, "125 to 150": 5, "150 to 175": 2, "175 to 200": 2, "200 to 225": 3, "225 to 250": 2, "over 250": 4}, "percent_of_heat_by_branch": {"1": 26, "2": 30, "3": 31, "4": 2, "5": 2, "6": 2, "7 to 30": 7}, "modes_that_carry_the_most_heat": [{"branch": 3, "at": "q = (1/11, 0, 0)", "equivalent_wavevectors": 6, "frequency_cm-1": 50, "speed_km_per_s": 7.1, "lifetime_ps": 30, "percent_of_heat": 9.1}, {"branch": 3, "at": "q = (0, 0, 1/3)", "equivalent_wavevectors": 2, "frequency_cm-1": 55, "speed_km_per_s": 6.6, "lifetime_ps": 38, "percent_of_heat": 4.7}, {"branch": 1, "at": "q = (1/11, 0, 0)", "equivalent_wavevectors": 6, "frequency_cm-1": 25, "speed_km_per_s": 3.7, "lifetime_ps": 48, "percent_of_heat": 3.9}, {"branch": 1, "at": "q = (0, 1/11, 1/3)", "equivalent_wavevectors": 6, "frequency_cm-1": 40, "speed_km_per_s": 3.7, "lifetime_ps": 37, "percent_of_heat": 3.1}, {"branch": 2, "at": "q = (1/11, 0, 1/3)", "equivalent_wavevectors": 6, "frequency_cm-1": 40, "speed_km_per_s": 3.7, "lifetime_ps": 36, "percent_of_heat": 3.1}, {"branch": 3, "at": "q = (1/11, 0, 1/3)", "equivalent_wavevectors": 6, "frequency_cm-1": 74, "speed_km_per_s": 6.7, "lifetime_ps": 10, "percent_of_heat": 2.8}, {"branch": 2, "at": "q = (0, 1/11, 1/3)", "equivalent_wavevectors": 6, "frequency_cm-1": 41, "speed_km_per_s": 3.8, "lifetime_ps": 26, "percent_of_heat": 2.3}, {"branch": 3, "at": "q = (1/11, 1/11, 0)", "equivalent_wavevectors": 6, "frequency_cm-1": 85, "speed_km_per_s": 6.8, "lifetime_ps": 9.8, "percent_of_heat": 2.2}], "heat_capacity_weighted_anharmonic_linewidth_percent_of_frequency": 2.8, "cubic_forces_at_classical_thermal_displacements_percent_of_harmonic": 20, "four_phonon_percent_of_heat_carrying_phonons_scattering": 6, "tunnelling_percent_of_conductivity": 7}, "ground_state": {"method": "r²SCAN+U", "program": "dft", "energy_above_hull_meV_per_atom": 84, "magnetic_order": "ferrimagnetic"}, "notes_on_the_results": {"notes": ["The conductivity would be 6% higher without four-phonon scattering, and unchanged in the relaxation-time approximation.", "Our own correction for the longest sound waves, which phono3py's mesh samples poorly, gives 14% of the conductivity.", "The grains' walls are taken to scatter every phonon. The conductivity in grains includes 0.43 W/(m K) of tunnelling, which was calculated again with the walls' scattering added to the modes' widths. The values by axis within one grain include tunnelling.", "Tunnelling isn't calculated again for the mean values without four-phonon scattering and with one isotope of each element, but is held at 0.43 W/(m K).", "By the fitted force constants, the lowest optical mode at Γ is 157 cm⁻¹, moving the atoms mostly along c, with 64% of its kinetic energy on Co (60% on Co2) and 25% on Sn; and the lowest mode of the waves that double the cell, at q = (0, 1/2, 1), is 118 cm⁻¹, with 42% of its kinetic energy on Sn, 25% on Co (17% on Co2), 17% on Fe and 16% on O. A mode can be low because its atoms are heavy, so these shares needn't show which atom is held most loosely.", "A separate calculation of its harmonic spectrum, by frozen waves, found no imaginary mode at its own wavevectors."]}, "run_times": {"this_property": ["Drawing of randomly displaced supercells: 1 s on 4 vCPUs (AMD EPYC).", "r²SCAN+U single point, 114 runs (spin-polarised): from 15 s (50 atoms, 6 k-points) to 69 s (50 atoms, 12 k-points) on 16 vCPUs (Intel Xeon), summing to 72 min.", "r²SCAN+U single point, 32 runs (spin-polarised): from 51 s (30 atoms, 9 k-points) to 2.1 min (40 atoms, 2×2×2 k-mesh) on 4 vCPUs (Intel Xeon), summing to 42 min.", "PBEsol+U single point, 5 runs (10 atoms, spin-polarised): from 8 s (4×4×4 k-mesh, light settings) to 38 s (432 k-points) on 4 vCPUs (Intel Xeon), summing to 90 s.", "PBEsol+U search for the lowest filling of the orbitals, 2 runs (10 atoms, 3×3×3 k-mesh, spin-polarised, light settings): 6 to 61 s each on 4 vCPUs (Intel Xeon).", "PBEsol+U relaxation (10 atoms, 98 k-points, spin-polarised, 8 steps): 38 s on 4 vCPUs (Intel Xeon).", "PBEsol+U single point with band energies (10 atoms, 432 k-points, bands at 92 k-points, spin-polarised): 32 s on 16 vCPUs (Intel Xeon).", "PBEsol+U single point with band energies, 2 runs (10 atoms, 432 k-points, spin-polarised): 39 s (bands at 15 k-points) and 44 s (bands at 52 k-points) on 4 vCPUs (Intel Xeon).", "PBEsol+U DFPT permittivity and Born charges with their ground state (10 atoms, 162 k-points, 648-point k-mesh for the field's response in a reduced basis, 1,944-point k-mesh for the sum of the electric susceptibility, spin-polarised): 4.9 min on 16 vCPUs (Intel Xeon).", "phono3py and FourPhonon, phonon Boltzmann transport with three-phonon scattering and randomly sampled four-phonon processes, after a fit of force constants to given forces (10 atoms, 1,089 three-phonon q-points): 5.3 min on 16 vCPUs (AMD EPYC).", "Together these used 25 vCPU-hours."]}}